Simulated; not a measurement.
{"formula": "Sc6WO12", "space_group": "R-3", "property": "a calculation that gave no result", "of": {"calculation": "a search for hops in a learned potential", "settings": {"ion": "O", "by": "interstitial"}}, "method": {"name": "a search for hops in a learned potential, for the crystal as relaxed in r²SCAN", "program": "UPET 0.3.1, and the DFT code"}, "notes": ["The remaining notes are on the crystal's structure and ground state.", "In a wide-gap oxide of Ti, V, Nb, Ta, Mo or W, the gap in r²SCAN is typically 0 to 15% below the measured edge of absorption, by our tests."], "structure": {"cell": {"a": 9.242, "c": 8.728}, "sites": [["Sc", "18f", 0.0331, 0.2498, 0.639], ["W", "3a", 0, 0, 0], ["O", "18f", 0.0243, 0.1848, 0.8796], ["O", "18f", 0.0242, 0.2169, 0.3945]], "relaxed_in": "r²SCAN", "starting_structure": "a calculated one from the Materials Cloud three-dimensional crystals database, as copied in the data set Massive Atomic Diversity"}, "ground_state": {"method": "r²SCAN", "program": "dft", "energy_above_hull_meV_per_atom": 0, "magnetic_order": "none"}, "notes_on_the_results": {"notes": ["No barrier is given for interstitial O, since the search in the learned potential failed to reach the saddle of a hop that may decide the barrier, and a second search, in PET-OMat, gave no sound path either. So DFT had no sound path to calculate. The search ran in the learned potential PET-MAD, in a supercell of 57 atoms that repeats every 8.7 Å, with the crystal's lattice held. The interstitial and its saddles were then relaxed again in a cell of 171 atoms (12.7 Å), whose energies are given. The potential has no notion of charge. The interstitial can rest in several forms. Form A is at (0.03, 0.47, 0.52), with 3 Sc at 2.11 to 2.22 Å and 1 O at 1.46 Å. Form B, which is 0.04 eV higher, is at (0.05, 0.64, 0.23), with 3 Sc at 2.04 to 2.09 Å and 1 O at 1.45 Å. Form C, which is 0.05 eV higher, is at (0.02, 0.12, 0.36), with 2 Sc at 2.02 to 2.08 Å and 1 O at 1.44 Å. Form D, which is 0.42 eV higher, is at (0.16, 0.21, 0.06), with 1 W at 1.96 Å, 1 Sc at 2.07 Å and 1 O at 1.44 Å. Energies are counted from the interstitial's lowest form. The interstitial's lowest hops are one from form B to form C, in which 2 atoms move together, by 0.93 and 0.79 Å, with its saddle at 0.08 eV; one from form A to form D, in which 2 atoms move together, by 0.96 and 0.77 Å, at 0.50 eV; one from form A to form B, in which 2 atoms move together, by 2.37 and 0.79 Å, at 0.99 eV; one from form D to form D, in which 2 atoms move together, by 1.98 and 0.76 Å, at 1.15 eV; one from form A to form D, in which 2 atoms move together, by 1.98 and 0.96 Å, at 1.26 eV in the smaller cell. A saddle that is given only for the smaller cell couldn't be followed into the larger. Of 36 candidate hops, 6 were followed to a saddle. As the potential relaxes them, without DFT, the hops that it followed to a saddle cross the crystal in the ab plane at 1.50 eV, which is at best an upper limit. That figure doesn't count as a value. Halfway along, and roughly relaxed by the potential in the smaller cell, 3 hops whose saddles weren't reached lie at 0.49 eV, 0.56 eV and 0.56 eV. The search broke down there, so that is no result. Their bands had their highest images at 7.10 eV, 11.57 eV and 2.10 eV when given up, which is no result either. The search was then repeated with PET-OMat as the potential. As the potential relaxes them, without DFT, the hops that it followed to a saddle cross the crystal along c at 0.95 eV, which fails a check and may be far off. That figure doesn't count as a value. Halfway along, and roughly relaxed by the potential in the smaller cell, 4 hops whose saddles weren't reached lie at 0.37 eV (though its saddle is probably over 0.45), 0.38 eV, 0.58 eV and 0.69 eV. The search broke down there, so that is no result. Their bands had their highest images at 9.61 eV, 3.21 eV, 0.91 eV and 25.45 eV when given up, which is no result either. Every barrier, place, length and energy here, but the perfect crystal's, comes from structures that the learned potential relaxed and DFT didn't. Fixed settings of the search for hops, unless a run says otherwise: BFGS relaxes the defect's forms to 0.015 eV/Å or for 150 steps, whichever comes first. A band starts with 5 to 9 images between its ends, and has springs of 1 eV/Å² and the improved tangent. FIRE moves it to 0.3 eV/Å or for 25 steps, and then, with its top image climbing and looser limits for the others, to 0.04 eV/Å or for 80 steps. A band that passes a resting place is split there. A top image that hasn't settled is then moved on its own, by BFGS. A hop is given up if its ends relax to other places, if over 0.12 eV/Å is left on its top image, or if an atom jumps over 2.2 Å between images. In a larger cell BFGS relaxes each form and saddle to 0.01 eV/Å or for 110 steps, with a saddle kept from moving along its band. Any band still running 120 minutes into the search is stopped, and so is any relaxation at 180 minutes. Within one search, any second potential only recalculates the energies, with no atom moved, and its figures aren't given here.", "In hindsight, the atoms don't move in step in the hops whose moves are 2.37 and 0.79 Å; and 1.98 and 0.96 Å, though they're said to move together. At the top of each path, at least one of them has under a third of the fastest one's pace, for the length of its move."]}, "run_times": {"this_calculation": ["The learned potential PET-MAD, relaxations and nudged elastic bands for an interstitial's hops (58 atoms, at least 6 paths, minima and saddles relaxed again with 172 atoms): 74 min on 16 vCPUs (AMD EPYC).", "The learned potential PET-OMat, relaxations and nudged elastic bands for an interstitial's hops (58 atoms, at least 14 paths, minima and saddles relaxed again with 172 atoms): 66 min on 16 vCPUs (AMD EPYC).", "Together these used 38 vCPU-hours."]}}